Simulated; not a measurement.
{"formula": "Y3Rh8Bi", "space_group": "R3m", "property": "orbital make-up of the electronic states", "method": {"name": "r²SCAN, with Löwdin's projections of the states", "program": "our DFT code", "known_error": "In our tests on 61 crystals, our DFT code and VASP agreed within 0.05 eV on a centre and 1 point on a share nine times in ten, but another choice of orbitals often changes a share by 10 to 60% of itself, and typically moves a centre by 0.1 eV, or by 0.3 for an early metal's d and 0.7 for a metal's p."}, "notes": ["Our DFT code projects the states on free atoms' orbitals, made orthogonal by Löwdin's method, and our own script averages over energy, so counts and shares are approximate.", "A shell's centre is the mean energy of the middle 80% of its filled states, over all its element's atoms, and its marks are the means around their 10% and 90% points. Its count includes its share of the bonds, so a formally empty shell has one too.", "Energies are from the Fermi level, and states are counted down to −12 eV, or −17 for Y 4d, Bi 6s and Bi 6p. A shell may have gaps between its marks, so its centre is a mean and needn't be a level. Weight in a distant band can pull a mark far out, and the centre too.", "Densities of states are of both spins, and are converged to about 5%, except beside narrow peaks and in dips. Those at the Fermi level are averaged over about 0.1 eV, so beside a steep edge they take in its tail.", "The rest of the states lies in shells that aren't named, such as most elements' outer s, or in no orbital, as between the atoms. Most metals' empty p shells aren't projected on, so their neighbours' counts and shares take in part of that weight.", "The d shell of Y is wide enough to take in part of the neighbours' states, so its weight in the filled states and at the Fermi level can be too high.", "These states are calculated without spin–orbit coupling, which would split Bi 6p."], "structure": {"cell": {"a": 5.308, "c": 25.952}, "sites": [["Y", "3a", 0, 0, 0], ["Y", "3a", 0, 0, 0.1272], ["Y", "3a", 0, 0, 0.5068], ["Rh", "3a", 0, 0, 0.3149], ["Rh", "3a", 0, 0, 0.8151], ["Rh", "9b", 0.1666, 0.8334, 0.3991], ["Rh", "9b", 0.1676, 0.8324, 0.8979], ["Bi", "3a", 0, 0, 0.6307]], "relaxed_in": "r²SCAN", "starting_structure": "a calculated one from the Alexandria database"}, "values": {"filled_shells": {"Y 4d": {"electrons_per_atom": 2.0, "centre_eV": -2.6, "lower_mark_eV": -4.8, "upper_mark_eV": -0.8}, "Rh 4d": {"electrons_per_atom": 8.3, "centre_eV": -2.51, "lower_mark_eV": -4.5, "upper_mark_eV": -0.6}, "Bi 6s": {"electrons_per_atom": 1.7, "centre_eV": -11.43, "lower_mark_eV": -12.2, "upper_mark_eV": -3.5}, "Bi 6p": {"electrons_per_atom": 3.0, "centre_eV": -4.38, "lower_mark_eV": -5.7, "upper_mark_eV": -1.7}}, "states_at_the_fermi_level_per_eV_per_atom": 0.49, "mean_states_per_eV_per_atom_in_ranges_from_the_fermi_level": {"−1.5 to 0 eV": 1.27, "−0.3 to 0 eV": 0.68, "0 to 0.3 eV": 0.57, "0 to 1.5 eV": 0.64}, "shares_at_the_fermi_level_percent": {"Rh 4d": 76, "Y 4d": 10, "Bi 6p": 4, "Bi 6s": 1, "the rest": 10}, "states_at_the_fermi_level_per_eV_per_atom_of_its_element": {"Y 4d": 0.2, "Rh 4d": 0.56, "Bi 6s": 0.032, "Bi 6p": 0.21}}, "ground_state": {"method": "r²SCAN", "program": "our DFT code", "energy_above_hull_meV_per_atom": 29, "magnetic_order": "none"}, "notes_on_the_results": {"notes": ["Within 1.5 eV of the Fermi level the density of states, per eV and atom and averaged over about 0.1 eV, is highest (2.16) at −0.95 eV. It stays above half of that from −1.33 to −0.68 eV. Within 1.5 eV of the Fermi level it is lowest (0.44) at +1.05 eV."]}, "run_times": {"this_property": ["Our DFT code, r²SCAN single point with density of states (12 atoms, 8×8×8 k-mesh, 15×15×15 k-mesh for the density of states): 89 s on 16 vCPUs (AMD EPYC)."]}}